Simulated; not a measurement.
{"formula": "TlBiSnS3", "space_group": "P2_1/m", "property": "band gap", "method": {"name": "HSE06, without phonons or spin–orbit coupling, but for the values that name the coupling", "program": "dft", "known_error": "In our tests on 56 compounds of Tl, Pb or Bi, HSE06 without spin–orbit coupling missed the measured gap by 0.5 eV on average, and was usually too wide."}, "notes": ["HSE06's band edges were sought on its k-mesh, at points where the ground state's bands lie at or near their edges, and where its own levels pointed to a narrower gap. So a place that symmetry doesn't fix is usually taken from those bands, and is only rough.", "The change that spin–orbit coupling makes to the gap is from HSE06 made self-consistent with it.", "In our tests on 16 gaps under 4 eV, HSE06 with the coupling was 0.2 eV narrower than measured on average, and it can be 1 eV narrower in an ionic crystal.", "Coordinates of k are in the reciprocal axes of the conventional cell.", "The remaining notes are on the crystal's structure and ground state.", "The ground state's two gaps alone don't show whether spin–orbit coupling has inverted the bands."], "values": {"band_gap_eV": 1.19, "gap_type": "indirect", "valence_top_at": "near k = (0, 0, 0.39)", "conduction_bottom_at": "near k = (0.5, 0.42, −0.5)", "least_direct_gap_eV": 1.38, "least_direct_gap_at": "near k = (0.5, 0.42, −0.5)", "band_gap_with_spin_orbit_eV": 0.94, "least_direct_gap_with_spin_orbit_eV": 1.06}, "structure": {"cell": {"a": 8.095, "b": 4.074, "c": 9.478, "beta": 94.88}, "sites": [["Tl", "2e", 0.0894, 0.25, 0.1841], ["Bi", "2e", 0.4043, 0.25, 0.833], ["Sn", "2e", 0.7434, 0.25, 0.512], ["S", "2e", 0.139, 0.25, 0.6386], ["S", "2e", 0.4768, 0.25, 0.3364], ["S", "2e", 0.7311, 0.25, 0.0029]], "relaxed_in": "r²SCAN+rVV10", "starting_structure": "a calculated one from the Alexandria database"}, "ground_state": {"method": "r²SCAN+rVV10", "program": "dft", "energy_above_hull_meV_per_atom": 14, "band_gap_eV": 0.96, "band_gap_with_spin_orbit_eV": 0.72, "magnetic_order": "none"}, "run_times": {"this_property": ["HSE06 single point with band energies, 3 runs (12 atoms): from 24 s (30 k-points, bands at 10 k-points) to 34 s (18 k-points, bands at 11 k-points) on 16 vCPUs, summing to 83 s.", "HSE06+SOC single point with band energies (12 atoms, 30 k-points, bands at 2 k-points): 2.7 min on 32 vCPUs (Intel Xeon).", "Together these used 1.8 vCPU-hours."]}}